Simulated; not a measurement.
{"formula": "ScAlN2", "space_group": "Pmc2_1", "property": "spontaneous polarisation and its reversal", "method": {"name": "r²SCAN, by the Berry phase along a path from a relaxed non-polar structure, at 0 K", "program": "The DFT code, with our own scripts for that structure, the path, the branch and the barrier", "known_error": "In our tests on 22 ferroelectric phases, the polarisation at 0 K was typically 28% from the one measured at finite temperature and usually too high, by half or more in all five with barriers under 5 meV per atom. At worst it was 6.6 times the measured one in SrBi₂Ta₂O₉ and 3.5 times in Sn₂P₂S₆, or 1.9 and 2.3 times other published values, which we took up only after seeing those misses. No measurement tests the barrier or the field."}, "notes": ["The polarisation is the change from the reference, a non-polar structure halfway to the reversed crystal, on the one branch that the Berry phase follows over 6 points of a path from there to the crystal, which are interpolated and not relaxed. It is the charge that this route carries, and one that moves other atoms, or turns whole molecules, can give another size or the opposite sign.", "The reference was relaxed with its symmetry held, and is given with its own axes, origin and order of sites.", "The shifts of the crystal's sites run from the reference to the crystal, and are measured from the mean of the N atoms.", "The reference is the top of the path. Another route could be easier.", "The ideal field comes from the path's steepest slope of the energy against the polarisation, with the whole crystal turning over at once. Real crystals switch at far lower fields, by moving the walls between domains, if they don't break down first.", "Of four far references that were found, DFT was given only the one that a learned potential, PET-OMat, chose after relaxing each itself. No value here is the potential's.", "The remaining notes are on the crystal's structure and ground state.", "The gap in r²SCAN is typically 20 to 30% too narrow, by our tests."], "caution": "Some of these results are doubtful; see the notes after them.", "values": {"spontaneous_polarisation_μC_per_cm2": 92.4, "switching_barrier_upper_bound_meV_per_atom": 17.5, "polar_well_depth_upper_bound_meV_per_atom": 17.5, "ideal_switching_field_upper_bound_MV_per_cm": 6.6, "its_components_along_the_axes_μC_per_cm2": {"c": -92.4}, "quanta_between_branches_μC_per_cm2": {"c": 81.7}, "shifts_along_the_polarisation_Å": {"Sc": 0.41, "Al": 0.5, "N1": 0.09, "N2": -0.09}, "reference_band_gap_eV": 1.73, "reference_energy_above_the_crystal_meV_per_atom": 17.5, "reference_structure": {"space_group": "Pmma", "cell": {"a": 4.382, "b": 3.433, "c": 6.174}, "sites": [["Sc", "2e", 0.25, 0, 0.1753], ["Al", "2f", 0.25, 0.5, 0.6597], ["N", "2e", 0.25, 0, 0.8179], ["N", "2f", 0.25, 0.5, 0.3567]]}}, "structure": {"cell": {"a": 3.323, "b": 5.904, "c": 4.952}, "sites": [["Sc", "2a", 0, 0.1755, 0], ["Al", "2b", 0.5, 0.3403, 0.4814], ["N", "2a", 0, 0.1831, 0.5643], ["N", "2b", 0.5, 0.3594, 0.1015]], "relaxed_in": "r²SCAN", "starting_structure": "an ordered model of a disordered alloy, made by putting other elements into a structure from the Materials Project or the Crystallography Open Database and relaxing it with the learned potential PET-OMat"}, "ground_state": {"method": "r²SCAN", "program": "dft", "energy_above_hull_meV_per_atom": 197, "magnetic_order": "none"}, "notes_on_the_results": {"notes": ["The path has a gap at every point that was calculated.", "The search went on to far references, which take a large shear, or a shift of over 1.2 Å for some atom or 0.56 Å as a root mean square. Their paths' values are printed only for comparison, since a real crystal may well not switch by so long a route.", "A far one, in space group C2/m, lies 23.5 meV per atom above the crystal. Its unrelaxed path's barrier is 844 meV per atom, and it carries 153 μC/cm².", "The remaining notes are on the crystal's structure and ground state.", "Another structure of this formula, one from the Materials Project in space group Pna2_1, lies 20 meV per atom below the crystal."]}, "run_times": {"this_property": ["r²SCAN relaxation, 3 runs (8 atoms): from 5 s (96 k-points, 2 steps) to 14 s (90 k-points, 14 steps) on 4 vCPUs (AMD EPYC), summing to 26 s.", "r²SCAN relaxation (8 atoms, 128 k-points, 4 steps): 8 s on 16 vCPUs (AMD EPYC).", "r²SCAN single point, 2 runs (8 atoms): 7 s (432 k-points) and 9 s (384 k-points) on 4 vCPUs (AMD EPYC).", "r²SCAN single point with band energies, 4 runs (8 atoms): from 4 s (96 k-points, bands at 18 k-points) to 7 s (96 k-points, bands at 136 k-points) on 4 vCPUs (AMD EPYC), summing to 22 s.", "r²SCAN single point with Berry-phase polarisation, 7 runs (8 atoms): from 13 s (480 k-points) to 35 s (1,352 k-points) on 4 vCPUs (AMD EPYC), summing to 2.4 min.", "r²SCAN single point with Berry-phase polarisation, 9 runs (8 atoms, 1,352 k-points): 18 to 42 s each on 16 vCPUs, summing to 4.7 min.", "The learned potential PET-OMat, screening of polarisation-switching paths (8 atoms, 4 paths): 20 s on 4 vCPUs (AMD EPYC).", "Together these used 92 vCPU-minutes."]}}